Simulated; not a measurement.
{"formula": "YBiO2S", "space_group": "P3m1", "property": "relaxed structure and formation energy", "method": {"name": "r²SCAN", "program": "dft", "known_error": "On oxides and halides in our tests, it missed measured formation enthalpies by 0.07 eV per atom and volumes by 1% on average. Its competing phases and elements may have used one too. Put on one zero, their energies agreed within 0.13 meV per atom in nine of ten, but about one magnetic run in fifty ended in another state."}, "notes": ["A learned potential took the relaxation's first steps, and DFT finished it. No distortion of lower symmetry was looked for, except any that an order of spins or orbitals brings, so the crystal may be unstable against one.", "The values with spin–orbit coupling rest on a further run, with no atom moved. All the others leave it out. In our tests on four compounds of Pb, formation energies lay 0.12 eV per atom below measured enthalpies on average without the coupling, and 0.03 below with it.", "The hull is built from a list of measured and predicted phases of these elements, in the same method. Most of those were relaxed by a learned potential and then loosely by DFT, which in a few left the potential's cell as it was.", "In our tests the cohesive energies of 22 transition metals missed by 0.4 eV per atom on average, and a compound carries its elements' errors in proportion.", "Without spin–orbit coupling, which lowers free atoms of Tl, Pb, Bi and Po, the cohesive energy is too high.", "A label such as O1 counts that element's sites, in the structure's order.", "Our list of phases has no other structure of this formula, so none was compared.", "Without spin–orbit coupling, the gap in r²SCAN of a compound of Pb, Bi or Po can be far wider than the real one, as it is in PbTe and Bi₂Te₃.", "With spin–orbit coupling a gap in r²SCAN is usually too narrow, so it needn't be nearer the real one than the gap without."], "structure": {"cell": {"a": 3.868, "c": 6.74}, "sites": [["Y", "1a", 0, 0, 0], ["Bi", "1b", "1/3", "2/3", 0.4373], ["O", "1a", 0, 0, 0.3376], ["O", "1b", "1/3", "2/3", 0.0901], ["S", "1c", "2/3", "1/3", 0.733]], "relaxed_in": "r²SCAN", "before_relaxation": {"source": "a calculated one from the Open Quantum Materials Database", "space_group": "P3m1", "cell": {"a": 3.876, "c": 6.757}, "sites": [["Y", "1a", 0, 0, 0], ["Bi", "1b", "1/3", "2/3", 0.4416], ["O", "1a", 0, 0, 0.3383], ["O", "1b", "1/3", "2/3", 0.0858], ["S", "1c", "2/3", "1/3", 0.7308]]}}, "values": {"formation_energy_eV_per_atom": -2.246, "energy_above_hull_meV_per_atom": 61, "cohesive_energy_eV_per_atom": 5.25, "band_gap_eV": 2.79, "gap_is_direct": false, "least_direct_gap_eV": 3.28, "density_g_per_cm3": 6.88, "volume_Å3_per_atom": 17.46, "magnetic_order": "none", "formation_energy_with_spin_orbit_eV_per_atom": -2.152, "band_gap_with_spin_orbit_eV": 2.04, "least_direct_gap_with_spin_orbit_eV": 2.52, "dimensions_of_bonding": 3, "is_polar": true, "nearest_neighbours_Å": {"Y–O": 2.28, "Bi–O": 2.33, "Y–S": 2.87}, "neighbours": {"Y": "4 O (1 at 2.28 and 3 at 2.31 Å) and 3 S at 2.87 Å", "Bi": "4 O (3 at 2.33 and 1 at 2.34 Å) and 3 S at 2.99 Å", "O1": "1 Y at 2.28 Å and 3 Bi at 2.33 Å", "O2": "3 Y at 2.31 Å and 1 Bi at 2.34 Å", "S": "3 Y at 2.87 Å and 3 Bi at 2.99 Å"}, "shortest_distances_of_other_pairs_Å": {"Y–Bi": 3.7, "Y–Y": 3.87, "Bi–Bi": 3.87}, "lowest_mixture_of_other_formulas": [{"formula": "Y2O3", "space_group": "Ia-3", "share_of_atoms": 0.5, "formation_energy_eV_per_atom": -3.871, "structure_is_from": "the Materials Project"}, {"formula": "Bi2OS2", "space_group": "P4/nmm", "share_of_atoms": 0.5, "formation_energy_eV_per_atom": -0.743, "structure_is_from": "the Materials Project"}], "energy_above_that_mixture_meV_per_atom": 61}, "notes_on_the_results": {"notes": ["Through its 4 O and 3 S, Y shares edges with 6 Y and 6 Bi, and corners with 3 Bi. Through its 4 O and 3 S, Bi shares edges with 6 Y and 6 Bi, and corners with 3 Y.", "The formation energy is relative to hcp Y (ferromagnetic in r²SCAN, unlike the real metal; the moments lower that metal by about 40 meV per Y atom), rhombohedral Bi, O₂ molecules and orthorhombic S₈.", "No moments survive from a start with parallel spins.", "The band gap is indirect, from A to a point near k = (0.21, 0, 0.14). The least direct gap lies at A. Here k is in the reciprocal axes of the conventional cell."]}, "run_times": {"relaxation_and_ground_state": ["The learned potential PET-MAD, first guess at the structure, which DFT may not use (5 atoms): 17 s on 4 vCPUs (AMD EPYC).", "r²SCAN single point, 2 runs (5 atoms): 7 s (75 k-points) and 9 s (144 k-points, spin-polarised) on 4 vCPUs (AMD EPYC).", "r²SCAN relaxation, 3 runs (5 atoms): from 12 s (144 k-points, 3 steps) to 18 s (144 k-points, 6 steps) on 4 vCPUs (AMD EPYC), summing to 42 s.", "r²SCAN single point with band energies, 3 runs (5 atoms, 144 k-points): from 6 s (bands at 12 k-points) to 11 s (bands at 77 k-points) on 4 vCPUs (AMD EPYC), summing to 25 s.", "r²SCAN+SOC single point with band energies (5 atoms, 75 k-points, bands at 11 k-points): 10 s on 4 vCPUs (AMD EPYC).", "r²SCAN+SOC single point with band energies (5 atoms, 75 k-points, with a search for the band edges over many further k-points): 6 s on 16 vCPUs (AMD EPYC).", "Together these used 8.9 vCPU-minutes."]}}